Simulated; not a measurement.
{"formula": "Sr2CuGe", "space_group": "P2_1/m", "property": "magnetic ground state among collinear orders", "method": {"name": "r²SCAN", "program": "dft", "known_error": "On metals with no moment on V to Ni or in an f shell in our tests, it told rightly whether a magnet has a net moment or is an antiferromagnet in 4 of 7, gave moments to 7 of 18 that have no magnetic order, and made weak magnets' moments several times too large. Its competing phases and elements may have used any of our builds. Put on one zero, their energies agreed within 0.13 meV per atom in nine of ten, but about one magnetic run in fifty ended in another state."}, "notes": ["The moments are spins alone, and a site's is that within a sphere whose radius is about 0.4 of its atom's shortest bond.", "A label such as Sr2 counts that element's sites, in the structure's order."], "caution": "Some of these results are doubtful; see the notes after them.", "values": {"magnetic_order": "ferromagnetic", "kind_of_order_is_decided_in_this_method": false, "net_moment_μB_per_formula_unit": 0.35, "magnetisation_T": 0.035, "site_moments_μB": {"Sr2": 0.03, "Ge": 0.03}, "spin_polarisation_at_fermi_level_percent": -4, "list_of_orders": [{"order": "parallel spins", "energy_meV_per_magnetic_atom": 0}, {"order": "no moments", "energy_meV_per_magnetic_atom": 3.6}]}, "structure": {"cell": {"a": 6.279, "b": 4.433, "c": 8.921, "beta": 109.81}, "sites": [["Sr", "2e", 0.2064, 0.25, 0.4199], ["Sr", "2e", 0.7098, 0.25, 0.9407], ["Cu", "2e", 0.2003, 0.25, 0.7637], ["Ge", "2e", 0.6574, 0.25, 0.286]], "relaxed_in": "r²SCAN", "starting_structure": "a calculated one from the Alexandria database"}, "ground_state": {"method": "r²SCAN", "program": "dft", "energy_above_hull_meV_per_atom": 95}, "notes_on_the_results": {"notes": ["By their coarse meshes of k-points, the list's energies can be several meV off.", "The polarisation is averaged over about 0.1 eV, and is negative since it favours the minority spin.", "The magnetic order is undecided, since no order with opposed spins was tried. The values are for parallel spins. DFT often gives a metal weak moments that the real one lacks, so this one's may not be real.", "This is the lowest state found from two collinear starts. The list's distances and energies, per Sr or Ge atom, are from rougher runs with fewer k-points, on the structure relaxed from parallel spins. With the two compared states relaxed and with the full k-points, the best other state lies 2.7 meV per Sr or Ge atom higher. Most of the moment lies outside the spheres of the atoms that count as magnetic, so these energies aren't couplings between those atoms' spins."]}}